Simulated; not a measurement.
{"formula": "Ba2ScSbO6", "space_group": "Fm-3m", "property": "point defect", "of": {"defect": "Sb on Sc's site"}, "method": {"name": "r²SCAN supercell at one k-point, searched from several starting structures in PBEsol, relaxed in VASP, given its energies by single points in our DFT code, corrected for its size, and set against HSE06's band edges", "program": "VASP 6.6.1 for the supercells' structures, with our DFT code for their energies, our DFT code for the band edges and the permittivity, and pydefect 0.10.1 for the correction", "known_error": "This sort of defect wasn't checked systematically, but donors' levels deeper than 0.1 eV were 0.4 eV from measured ones on average, and anion vacancies' 0.6 eV; formation energies were 0.5 eV off for Schottky and Frenkel pairs, nearly all in halides, and a like calculation of neutral oxygen vacancies was 0.8 eV off. All those tests but the oxygen vacancies' had VASP's energies for the supercells, and not our DFT code's. The cells weren't relaxed again in our DFT code, which would usually change the energies only slightly. A capture's relaxation and emission peak are more sensitive to that."}, "notes": ["Charges from +2 to 0 were calculated, in a supercell of 60 atoms whose images lie 10.1 Å apart. There, at one mean-value k-point, away from Γ, VASP relaxed nine defect structures with PBEsol, and then, with r²SCAN, the best at each charge that the defect held. A relaxation stops, often at its first step in the second functional, once it is predicted to gain under 4 meV more in the first or 8 meV in the second, and that gain is counted. One that runs out of steps may have up to 50 meV left. The size correction (after Kumagai and Oba) uses a static permittivity of 20.", "The remaining notes are on the crystal's structure and ground state.", "The gap in r²SCAN is typically 20 to 30% too narrow, by our tests."], "caution": "Some of these results are doubtful; see the notes after them.", "values": {"host_band_gap_eV": 5.34, "stable_charges": [2, 0], "further_charges_may_be_stable": true, "transition_levels": [{"charges": "+2/0", "above_valence_band_eV": 3.05, "below_conduction_band_eV": 2.3}], "formation_energy_with_fermi_level_at_valence_band_top_eV": {"+2": -5.12, "+1": -1.79, "0": 0.97}, "formation_energy_with_fermi_level_in_mid_gap_eV": 0.23, "growth_for_these_energies": {"favours_the_defect": "most", "chemical_potentials_from_elements_at_0_K_eV": {"Sb": -0.75, "Sc": -7.61}, "in_equilibrium_with": ["solid Ba₄Sb₂O₉ (structure by analogy)", "solid Ba₂Sb₂O₅ from the Materials Project", "solid BaSb₂O₆ from the Materials Project"]}, "opposite_growth": {"chemical_potentials_from_elements_at_0_K_eV": {"Sb": -5.71, "Sc": -8.24}, "in_equilibrium_with": ["O₂ gas at 1000 K and 1 bar", "solid Ba₃Sc₄O₉ (structure by analogy)", "solid Ba₃Sc₂O₆ from OQMD"], "adds_to_formation_energy_eV": 4.34}, "capture_of_a_carrier": {"charge_before": 0, "captures": "hole", "zero_phonon_line_eV": 2.76, "relaxation_energy_eV": 0.91, "mean_phonon_energy_meV": 76, "huang_rhys_factor": 11.9, "classical_barrier_to_nonradiative_capture_eV": 0.95, "emission_peak_if_radiative_eV": 1.85, "emission_width_at_300_K_eV": 0.65}}, "structure": {"cell": {"a": 8.221}, "sites": [["Ba", "8c", 0.25, 0.25, 0.25], ["Sc", "4a", 0, 0, 0], ["Sb", "4b", 0.5, 0.5, 0.5], ["O", "24e", 0.257, 0, 0]], "relaxed_in": "r²SCAN", "starting_structure": "a calculated one from the Materials Cloud three-dimensional crystals database, as copied in the data set Massive Atomic Diversity"}, "ground_state": {"method": "r²SCAN", "program": "our DFT code", "energy_above_hull_meV_per_atom": 0, "magnetic_order": "none"}, "notes_on_the_results": {"notes": ["Aligned by the mean electrostatic potential, HSE06's valence-band top lies 0.79 eV below r²SCAN's, and its conduction-band bottom 0.46 eV above r²SCAN's, whose gap is 4.09 eV with the supercell's settings. These values leave out spin–orbit coupling, which hardly changes the ground state's gap. Unless it is said below, a deep level stays put while those edges move, so its depth changes by that edge's shift.", "The formation energies and levels are from single points in our DFT code with r²SCAN, at the same k-point, on the structures that VASP relaxed: the perfect cell's and the defect's at charges of +2, +1 and 0. The elements' energies are our DFT code's too, as the chemical potentials are. The structures, the spins, the orbitals that decide which states count and the relaxation that follows a capture are VASP's. So are r²SCAN's own gap and band edges above, and the energy by which the perfect crystal traps a carrier, which therefore compares only roughly with the energies here.", "The level (+2/0) takes more than one electron at once (negative U), and there the charge +1 lies 0.28 eV higher.", "At a charge of +2, it has 6 O at 2.00 Å, where Sc had 6 O at 2.11 Å. At a charge of 0, it has 6 O at 2.18 Å, where Sc had 6 O at 2.11 Å.", "At a charge of 0 the defect can capture a hole from the valence-band top, which frees 2.76 eV. The atoms then move, by 1.4 amu^½ Å in mass-weighted distance, and give 0.91 eV to phonons, so the emission peaks at 1.85 eV. Of that relaxation, 0.36 eV is the correction for the cell's size, mostly for the ions' polarisation beyond it. The motion and its forces are only those within the cell. By the forces that set off that motion, the phonons' mean energy is 76 meV, and so the Huang–Rhys factor is 12. That makes the band 0.62 eV wide at half its height in the cold, and 0.65 eV at 300 K. The two states' parabolas cross 0.95 eV up, which is the classical barrier to capture without light. Any error in HSE06's gap passes into these energies. This capture is at the level (+1/0), 2.76 eV above the valence-band top and 2.58 eV below the conduction-band bottom. That isn't among the levels above, since the state at a charge of +1 misses being stable by 0.28 eV where it comes nearest. In that state, with one unpaired electron, it has 6 O at 2.09 Å, where Sc had 6 O at 2.11 Å. Stiff modes rule the phonons' mean energy, so the Huang–Rhys factor is a lower bound. The hole is taken from its band's edge, though by this method it first traps itself in this crystal, by 0.27 eV, which would lower the zero-phonon line by as much. In our tests in GaN, this method's emission peaks were 0.15 to 0.9 eV too low.", "No run was made at a negative charge, since the search stops where PBEsol shows no level of the defect's own for more electrons, so such a state isn't ruled out.", "O₂ is taken as no richer than at 1000 K and 1 bar, and all else is at 0 K. With the Fermi level less than 2.56 eV above the valence-band top its energy is below zero, so it would form until it had pushed the Fermi level back.", "Only the nearest neighbours are listed, so longer bonds may be left out. HSE06 often makes so wide a gap too narrow, by a few tenths of an eV or, in the widest, by over 2 eV, so levels may lie further from one edge or both than is given, and one just inside the true gap may be missed. The edges' error also passes into the formation energies of charged states, and of those with a shallow or localised carrier."]}, "run_times": {"this_property": ["Our DFT code, HSE06 single point (10 atoms, 4×4×4 k-mesh): 12 s on 16 vCPUs (Intel Xeon).", "Our DFT code, r²SCAN single point with band energies (10 atoms, 5×5×5 k-mesh, bands at 4 k-points): 8 s on 4 vCPUs (Intel Xeon).", "Our DFT code, r²SCAN DFPT Γ-point phonons, permittivity and Born charges with their ground state (10 atoms, 4×4×4 k-mesh, further k-points of its own for the field's response): 37 s on 4 vCPUs (AMD EPYC).", "pydefect, finite-size charge corrections, 9 runs: 2 to 3 s each on 4 vCPUs (Intel Xeon), summing to 19 s.", "Our DFT code, r²SCAN single point, 4 runs (60 atoms, 1 k-point): from 14 s (charged cell) to 26 s (spin-polarised, charged cell) on 4 vCPUs (Intel Xeon), summing to 78 s.", "Its runs, timed or not, include those on the perfect crystal, and any on an element, but not those behind its hull of competing phases."]}}